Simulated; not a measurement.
{"formula": "Ca3ScHf2As6", "space_group": "C2/m", "property": "electric field gradients and quadrupole couplings", "method": {"name": "r²SCAN", "program": "dft", "known_error": "In our tests on 74 crystals, 83 quadrupole couplings of various elements lay typically 10% from the measured ones, and within 25% four times in five, though small ones can be far off."}, "notes": ["The gradients are for atoms at rest. Vzz is the tensor's principal value of largest size. A coupling is the size of eQVzz/h, for the isotope's tabulated quadrupole moment Q (Stone, IAEA, INDC(NDS)-0833, 2021). A site's number counts its element's sites in the structure's order.", "Spin–orbit coupling is left out, which can move the gradients at and beside Hf. In our tests it moved some heavy elements' by next to nothing, and Bi's in Bi₂Se₃ by over half."], "caution": "Some of these results are doubtful; see the notes after them.", "values": {"sites": {"Ca1": {"Vzz_1e21_V_per_m2": -0.5, "asymmetry": 0.51, "isotope": "43Ca", "quadrupole_coupling_size_MHz": 0.49, "highest_NQR_line_MHz": 0.102}, "Ca2": {"Vzz_1e21_V_per_m2": 0.28, "asymmetry": 0.35, "isotope": "43Ca", "quadrupole_coupling_size_MHz": 0.281, "highest_NQR_line_MHz": 0.059}, "Sc": {"Vzz_1e21_V_per_m2": -0.62, "asymmetry": 0.0, "isotope": "45Sc", "quadrupole_coupling_size_MHz": 3.27, "highest_NQR_line_MHz": 0.701}, "Hf": {"Vzz_1e21_V_per_m2": -3.2, "asymmetry": 0.01, "isotope": "177Hf", "quadrupole_coupling_size_MHz": 261, "highest_NQR_line_MHz": 55.8}, "As1": {"Vzz_1e21_V_per_m2": -1.62, "asymmetry": 0.09, "Vzz_axis": "at 60° to its shortest bond (to Hf)", "isotope": "75As", "quadrupole_coupling_size_MHz": 12.2, "highest_NQR_line_MHz": 6.1}, "As2": {"Vzz_1e21_V_per_m2": -1.7, "asymmetry": 0.08, "Vzz_axis": "at 58° to its shortest bond (to Hf)", "isotope": "75As", "quadrupole_coupling_size_MHz": 12.8, "highest_NQR_line_MHz": 6.39}}}, "structure": {"cell": {"a": 6.841, "b": 11.868, "c": 7.155, "beta": 108.63}, "sites": [["Ca", "2a", 0, 0, 0], ["Ca", "4g", 0, 0.3345, 0], ["Sc", "2d", 0, 0.5, 0.5], ["Hf", "4h", 0, 0.167, 0.5], ["As", "4i", 0.2373, 0, 0.7231], ["As", "8j", 0.2431, 0.3315, 0.7235]], "relaxed_in": "r²SCAN", "starting_structure": "a calculated one from the Alexandria database"}, "ground_state": {"method": "r²SCAN", "program": "dft", "energy_above_hull_meV_per_atom": 15, "magnetic_order": "none"}, "notes_on_the_results": {"notes": ["By Löwdin's projections, As1's p orbital along the axis of Vzz holds 1.37 electrons, and the two across it 1.35 each on average; As2's p orbital along the axis of Vzz holds 1.37 electrons, and the two across it 1.34 each on average. These counts move charge from anions to cations, so they compare only between sites with like neighbours, and to about 0.03 electron. In our tests an imbalance of under 0.2 electron followed the gradient poorly.", "At Ca1, Ca2, Sc and Hf, a coarser mesh of k-points may change the gradient by up to a quarter, or by 0.04 × 10²¹ V/m² where it is small."]}, "run_times": {"this_property": ["r²SCAN single point with electric field gradients, 2 runs (12 atoms): 20 s (360 k-points) and 33 s (800 k-points) on 16 vCPUs (AMD EPYC).", "r²SCAN single point (12 atoms, 360 k-points): 33 s on 16 vCPUs (AMD EPYC).", "Together these used 23 vCPU-minutes."]}}